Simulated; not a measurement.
{"title": "CBr₄(g) → CBr₃* + Br*, at two bonded surface atoms (bare In and bare Sb) on InSb(110)", "sort": "dissociative adsorption", "process": "epitaxy on InSb from the vapour, or its doping, pretreatment or contamination", "equation": "CBr₄(g) → CBr₃* + Br*", "surface": "InSb(110): unreconstructed, and the face of cleavage rather than the usual one of growth. It is clean. The site is two bonded surface atoms (In and Sb), which are bare. In the equation, * marks a group on the surface.", "molecules": ["carbon tetrabromide"], "series": [{"series": "dissociative adsorption, as the crystal changes (reaction: CBr₄(g) → CBr₃* + Br*; face: (110); cover of the other sites: none; site: two bonded surface atoms)", "what_changes": "the crystal", "here": "InSb, at two bonded surface atoms (bare In and bare Sb)"}, {"series": "dissociative adsorption, as the reaction changes (crystal: InSb; face: (110); cover of the other sites: none; at two bonded surface atoms (bare In and bare Sb))", "what_changes": "the reaction", "here": "CBr₄(g) → CBr₃* + Br*"}], "method": {"slab": "The slab has 5 atomic layers, and was built at the bulk's r²SCAN+rVV10 lattice constants. Its lowest layer is held, as is the underside's ending of H. The top's reconstruction and cover were chosen, and weren't tested against others. For this record DFT relaxed all but the 24 held atoms of the slab's 72 (In₃₀Sb₃₀H₁₂), in a periodic cell of 13.83 by 13.04 Å at 90° (1.80 nm²) that is 27.5 Å high.", "dft": "Plane-wave PAW DFT in our DFT code, with a cutoff of 510 eV (around which the plane waves fade out), a 2×2 mesh of k-points shifted from Γ by 0.5 and 0.5 of a step, Gaussian smearing of 0.02 eV and a dipole correction. Each gas is one molecule in a box, at the same cutoff. Structures were converged on r²SCAN+rVV10's own forces, to 0.03 eV/Å unless a doubt says otherwise, by our optimiser, in which a learned potential only chooses the next point. Each energy is then a single point with a search for lower electronic states, magnetic ones included. The values in HSE06-D3(BJ), rev-vdW-DF2 and RPBE are such single points on r²SCAN+rVV10's structures, and not those methods' own minima or saddles. RPBE has no dispersion term, so can put a state that dispersion binds, as it does a large adsorbed molecule, far too high.", "search": "Paths were searched with the potential PET-MAD (PET-MAD-S 1.6, learned from r²SCAN without spin), with D3(BJ) added. From 2 choices of reacting atoms it relaxed 94 poses with the bonds half made, tried to climb from 1 of them to saddles, and drove the bonds from 26 other starts, and found 2 paths, repeats included. The choices were of these sorts: CBr₃ goes to the In atom and Br to the Sb atom; CBr₃ goes to the Sb atom and Br to the In atom. 2 of the lowest paths were then tried in DFT. The record gives one that runs downhill from the gas if there is one, and otherwise the lowest, preferring those without side reactions. Each saddle has a negative curvature in DFT, and was followed down on both sides. A lower path, or another reaction altogether, may exist. Any barrier between the gas and the path's start wasn't searched for in DFT.", "zero_point_terms": "They are harmonic, from the vibrations of 11 atoms at and around the reacting bonds, with all the others held. Each is for r²SCAN+rVV10's own states, and needn't suit a method whose value is between others.", "warnings": "The optimiser's points go through the program's interface for dynamics, which can warn of a trajectory's energy whenever the search jumps to an unrelated structure. A real change of electronic state at a given structure shows against its single point, and is then listed as a doubt."}, "known_errors": ["This sort of step missed our check against measurements. Against 3 measured activation energies of hydrides' and HCl's sticking on Si(001) and Ge(001), with zero-point terms added and the lowest of our mechanisms for each, r²SCAN+rVV10 was off by 0.33 eV on average (98% of their mean size), and too low in each. On the same structures the error was 0.26 eV (77%) in HSE06-D3(BJ), 0.21 eV (62%) in rev-vdW-DF2, 0.19 eV (57%) in RPBE. An apparent activation energy of sticking is only a rough measure of the saddle's energy from the gas.", "In 94 random steps of this kind, a second search with two to four times the tries found a path more than 0.1 eV lower, or one with no barrier, in 6, where barriers averaged 1.0 eV. Six slower ones hadn't ended, and neither search can find a mechanism that wasn't among its routes.", "On our structures, mostly of non-metals, VASP's single points repeated 133 of r²SCAN+rVV10's barriers to 0.008 eV on average (1% of their mean size), and 159 reaction energies to 0.012 eV (1%). A finer k-mesh moved such values by under 0.01 eV on average (under 1%), and by 0.17 eV at most.", "Energies are electronic ones, extrapolated to no smearing, with no zero-point, thermal or entropy terms and no spin–orbit coupling. They hold for this slab and coverage, and the slab's size wasn't varied for this case."], "doubts": ["Some of these results are doubtful; see the notes after them."], "reacting_bonds": {"site_and_mechanism": "CBr₃ goes to the Sb atom and Br to the In atom", "bonds_to_form": ["C73–Sb4", "Br74–In8"], "bonds_to_break": ["C73–Br74"]}, "outcome": "Two saddles were found on the path.", "values": [{"quantity": "barrier"}, {"quantity": "saddle's energy from the gas"}, {"quantity": "reverse barrier"}, {"quantity": "adsorption energy", "definition": "The energy of the adsorbed complex less that of the reactants apart. It's negative where the gas binds, before it reacts. Only places near the reacting sites were searched.", "eV": {"r²SCAN+rVV10": -0.68, "HSE06-D3(BJ)": -0.82, "rev-vdW-DF2": -0.62, "RPBE": 0.07}, "agreement": "The slab's 3 methods with dispersion agree on the sign, and span 0.20 eV, or 29% of r²SCAN+rVV10's value. RPBE, without dispersion, has the opposite sign to r²SCAN+rVV10.", "zero_point_term_to_add_eV": {"r²SCAN+rVV10": 0.0}}, {"quantity": "reaction energy", "definition": "The energy of the path's end less that of the reactants apart. It's negative where the step releases energy. The product is the minimum in which this path ends, and may not be the lowest.", "eV": {"r²SCAN+rVV10": -2.25, "HSE06-D3(BJ)": -2.53, "rev-vdW-DF2": -2.01, "RPBE": -1.02}, "agreement": "The slab's 3 methods with dispersion agree on the sign, and span 0.52 eV, or 23% of r²SCAN+rVV10's value. RPBE, without dispersion, has the same sign as r²SCAN+rVV10.", "zero_point_term_to_add_eV": {"r²SCAN+rVV10": 0.0}}], "notes": ["Where two minima follow each other on the path, the saddle between them wasn't located. They can differ in conformation or in bonding.", "HSE06-D3(BJ)'s values are less sure, since the program warned of saddle 1 (gap may close)."], "states": {"about": "All of these are r²SCAN+rVV10's, unless a key names another method. An atom's number is its place in the cell, and a bonded neighbour is any atom within about 1.3 times the sum of the covalent radii, which at a saddle can be a mere contact. Energies count from the surface before the step, with any arriving gas far away. An imaginary wavenumber is from DFT's curvature along a direction that the optimiser's model gave, so its size is a lower limit. Atoms' moments are Hirshfeld's. A slab's gap and edges are those of the whole thin slab at its k-points, surface states and underside included, so they aren't the material's own. Those points omit Γ, so they can overstate even the slab's gap, and serve only to compare states. Where a molecule has no bound empty level, its LUMO is a state of its box. The dipole is the whole cell's, and is positive where its positive end is on top.", "in_order": [{"state": "the surface before the step", "is": "a minimum", "bonded_neighbours_Å": {"Sb4": "In7 2.81, In8 2.81, In16 2.84", "In8": "Sb20 2.80, Sb5 2.81, Sb4 2.81"}, "bader_charges_e": {"Sb4": -0.42, "In8": 0.47}, "gap_eV": {"r²SCAN+rVV10": 1.45, "HSE06-D3(BJ)": 1.76}, "band_edges_from_the_vacuum_eV": {"r²SCAN+rVV10": {"highest_filled": -5.04, "lowest_empty": -3.59}, "HSE06-D3(BJ)": {"highest_filled": -5.16, "lowest_empty": -3.4}}, "dipole_e_Å": 0.25}, {"state": "the arriving gas", "is": "a molecule of CBr₄", "lengths_Å": {"C73–Br74": 1.94}, "bonded_neighbours_Å": {"C73": "Br74 1.94, Br75 1.94, Br77 1.94, Br76 1.94", "Br74": "C73 1.94"}, "bader_charges_e": {"C73": -0.02, "Br74": 0.01}, "homo_lumo_gap_eV": {"r²SCAN+rVV10": 3.76, "HSE06-D3(BJ)": 4.81}}, {"state": "the adsorbed complex", "is": "a minimum off the path, the lowest that was found with the gas whole, which may lie at another site", "energy_eV": -0.68, "lengths_Å": {"C73–Br74": 1.93, "Br75–In7": 2.99, "Br77–Sb10": 3.07}, "bonded_neighbours_Å": {"In7": "Sb19 2.81, Sb4 2.82, Sb6 2.84, Br75 2.99", "Sb10": "In1 2.81, In2 2.81, In22 2.84, Br77 3.07", "C73": "Br74 1.93, Br76 1.93, Br77 2.01, Br75 2.02", "Br74": "C73 1.93", "Br75": "C73 2.02, In7 2.99", "Br77": "C73 2.01, Sb10 3.07"}, "bader_charges_e": {"In7": 0.55, "Sb10": -0.39, "C73": -0.06, "Br74": -0.01, "Br75": -0.12, "Br77": -0.07, "sum over the atoms from the gas": -0.27}, "gap_eV": {"r²SCAN+rVV10": 1.42, "HSE06-D3(BJ)": 1.77}, "dipole_e_Å": 0.15, "other_bonds_since_the_reactants": "In7–Br75 and Sb10–Br77 formed"}, {"state": "the path's start", "is": "a minimum", "energy_eV": -0.59, "lengths_Å": {"C73–Sb4": 4.57, "Br74–In8": 3.27, "C73–Br74": 1.99}}, {"state": "saddle 1", "is": "a saddle", "energy_eV": -0.26, "lengths_Å": {"C73–Sb4": 4.61, "Br74–In8": 2.62, "C73–Br74": 3.27}, "angles_deg": {"Br74–C73–Sb4": 64, "C73–Br74–In8": 96}, "imaginary_wavenumber_per_cm": 129, "bonded_neighbours_Å": {"Sb4": "In7 2.80, In16 2.82, In8 2.85", "In8": "Br74 2.62, Sb20 2.82, Sb4 2.85, Sb5 2.88", "C73": "Br76 1.84, Br75 1.84, Br77 1.84", "Br74": "In8 2.62"}, "bader_charges_e": {"Sb4": -0.39, "In8": 0.69, "C73": -0.14, "Br74": -0.61, "sum over the atoms from the gas": -0.49}, "moments_muB": {"cell": -0.1, "C73": -0.48}, "gap_eV": {"r²SCAN+rVV10": 0.04, "HSE06-D3(BJ)": 0.07}, "dipole_e_Å": 0.22}, {"state": "intermediate 1", "is": "a minimum", "energy_eV": -0.97, "lengths_Å": {"C73–Sb4": 5.31, "Br74–In8": 2.53, "C73–Br74": 6.51}, "other_bonds_since_the_reactants": "In2–Br75 and Sb5–Br76 formed"}, {"state": "intermediate 2", "is": "a minimum", "energy_eV": -0.98, "lengths_Å": {"C73–Sb4": 4.83, "Br74–In8": 2.53, "C73–Br74": 5.73}, "bonded_neighbours_Å": {"Sb4": "In8 2.79, In7 2.80, In16 2.84", "In8": "Br74 2.53, Sb4 2.79, Sb20 2.84, Sb5 3.00", "C73": "Br77 1.93, Br75 2.08, Br76 2.21", "Br74": "In8 2.53"}, "bader_charges_e": {"Sb4": -0.32, "In8": 0.74, "C73": -0.01, "Br74": -0.58, "sum over the atoms from the gas": -1.1}, "gap_eV": {"r²SCAN+rVV10": 1.14, "HSE06-D3(BJ)": 1.49}, "dipole_e_Å": -0.17, "other_bonds_since_the_reactants": "In2–Br75 and Sb5–Br76 formed"}, {"state": "saddle 2", "is": "a saddle", "energy_eV": -0.47, "lengths_Å": {"C73–Sb4": 3.4, "Br74–In8": 2.56, "C73–Br74": 5.61}, "angles_deg": {"Br74–C73–Sb4": 51, "C73–Br74–In8": 59}, "imaginary_wavenumber_per_cm": 248, "bonded_neighbours_Å": {"Sb4": "In7 2.80, In16 2.82, In8 2.82", "In8": "Br74 2.56, Sb20 2.80, Sb4 2.82, Sb5 2.85", "C73": "Br76 1.82, Br77 1.85, Br75 1.90", "Br74": "In8 2.56"}, "bader_charges_e": {"Sb4": -0.38, "In8": 0.72, "C73": -0.17, "Br74": -0.61, "sum over the atoms from the gas": -0.66}, "moments_muB": {"cell": 0.0, "C73": -0.51, "Sb5": 0.36, "Br77": -0.11}, "gap_eV": {"r²SCAN+rVV10": 0.17, "HSE06-D3(BJ)": 0.36}, "dipole_e_Å": 0.13, "other_bonds_since_the_reactants": "In2–Br75 formed"}, {"state": "the path's end", "is": "a minimum", "energy_eV": -2.25, "lengths_Å": {"C73–Sb4": 2.25, "Br74–In8": 2.54, "C73–Br74": 4.99}, "bonded_neighbours_Å": {"Sb4": "C73 2.25, In7 2.85, In16 2.86, In8 2.94", "In8": "Br74 2.54, Sb5 2.80, Sb20 2.82, Sb4 2.94", "C73": "Br76 1.95, Br77 1.95, Br75 2.00, Sb4 2.25", "Br74": "In8 2.54"}, "bader_charges_e": {"Sb4": 0.02, "In8": 0.75, "C73": -0.29, "Br74": -0.59, "sum over the atoms from the gas": -1.13}, "gap_eV": {"r²SCAN+rVV10": 1.39, "HSE06-D3(BJ)": 1.76}, "dipole_e_Å": -0.04}]}, "structures": {"about": "Positions in Å of the reacting groups and the atoms that hold them, with the vacuum along +z. The slab is periodic in its plane, so two bonded atoms may be printed a cell apart. The minima and saddles are r²SCAN+rVV10's.", "the path's start": "In2 4.58 -0.60 16.09; Sb4 2.32 4.57 16.93; Sb5 6.92 4.55 16.94; In7 0.01 5.92 16.10; In8 4.63 6.03 16.22; In16 2.32 3.22 14.44; Sb20 4.61 8.06 14.29; C73 4.03 7.49 20.00; Br74 5.05 8.33 18.51; Br75 2.13 7.63 19.64; Br76 4.55 5.63 20.18; Br77 4.46 8.45 21.63", "saddle 1": "In2 4.61 -0.61 16.11; Sb4 2.34 4.55 16.93; Sb5 6.92 4.59 16.88; In7 0.04 5.92 16.12; In8 4.59 6.23 16.47; In16 2.32 3.24 14.44; Sb20 4.61 8.02 14.29; C73 4.36 5.89 20.86; Br74 4.52 8.02 18.38; Br75 2.53 5.73 20.81; Br76 5.42 4.72 19.91; Br77 5.12 7.12 21.99", "saddle 2": "In2 4.61 -0.68 16.12; Sb4 2.38 4.62 16.90; Sb5 6.88 4.78 16.72; In7 0.03 5.93 16.13; In8 4.54 6.39 16.49; In16 2.35 3.22 14.45; Sb20 4.61 8.08 14.26; C73 3.74 2.48 19.17; Br74 4.61 7.98 18.50; Br75 2.97 1.01 18.25; Br76 5.53 2.76 18.95; Br77 2.86 3.25 20.60", "the path's end": "In2 4.61 -0.61 16.16; Sb4 2.38 4.92 16.46; Sb5 6.96 4.51 16.98; In7 -0.24 5.99 16.12; In8 4.92 6.39 16.58; In16 2.32 3.08 14.28; Sb20 4.62 8.03 14.31; C73 2.29 3.60 18.28; Br74 4.63 8.00 18.52; Br75 2.22 1.65 17.80; Br76 3.90 3.88 19.34; Br77 0.72 4.01 19.37"}, "notes_on_the_results": {"doubts": ["The barrier counts from intermediate 2, in which a bond has already changed, and which lies 0.31 eV below the whole adsorbed gas.", "The single point of saddle 1, whose energy is the one used, lies 0.20 eV below the run that made its structure, so the two are probably in different electronic states.", "The single point of saddle 2, whose energy is the one used, lies 0.19 eV below the run that made its structure, so the two are probably in different electronic states."]}, "run_times": ["relaxations with the learned potential PET-MAD and D3(BJ) (72 atoms): 26 s on 8 vCPUs (AMD EPYC).", "search for the step's paths with the learned potential PET-MAD and D3(BJ) (77 atoms): 3,370 s on 16 vCPUs (AMD EPYC).", "r²SCAN+rVV10 relaxation in our DFT code, with the learned potential PET-MAD choosing the steps, 3 runs (72 to 77 atoms): 97 to 290 s each on 16 vCPUs (Intel Xeon).", "r²SCAN+rVV10 single point in our DFT code, with a search for lower electronic states, 9 runs (72 to 77 atoms): 149 to 1,088 s each on 16 vCPUs (AMD EPYC, Intel Xeon).", "r²SCAN+rVV10 relaxation of a molecule in our DFT code, with the learned potential PET-MAD choosing the steps (5 atoms): 15 s on 8 vCPUs (AMD EPYC).", "r²SCAN+rVV10 single point of a molecule in our DFT code, with a search for lower electronic states (5 atoms): 13 s on 8 vCPUs (AMD EPYC).", "r²SCAN+rVV10 search for saddles and their ends in our DFT code, with the learned potential PET-MAD choosing the steps, 2 runs (77 atoms): 8,246 to 40,146 s each on 16 vCPUs (Intel Xeon).", "rev-vdW-DF2 single point of a molecule in our DFT code, with a search for lower electronic states (5 atoms): 54 s on 8 vCPUs (Intel Xeon).", "RPBE single point of a molecule in our DFT code, with a search for lower electronic states (5 atoms): 26 s on 8 vCPUs (Intel Xeon).", "HSE06-D3(BJ) single point of a molecule in our DFT code, with a search for lower electronic states (5 atoms): 25 s on 8 vCPUs (AMD EPYC 9755).", "rev-vdW-DF2 single point in our DFT code, with a search for lower electronic states (72 atoms): 177 s on 16 vCPUs (Intel Xeon).", "RPBE single point in our DFT code, with a search for lower electronic states (72 atoms): 258 s on 16 vCPUs (Intel Xeon).", "HSE06-D3(BJ) single point in our DFT code, with a search for lower electronic states (72 atoms): 28 s on one H100.", "rev-vdW-DF2 single points on 5 structures in our DFT code, with a search for lower electronic states (77 atoms): 2,159 s on 16 vCPUs (Intel Xeon).", "RPBE single points on 5 structures in our DFT code, with a search for lower electronic states (77 atoms): 911 s on 16 vCPUs (Intel Xeon).", "HSE06-D3(BJ) single points on 5 structures in our DFT code, with a search for lower electronic states (77 atoms): 161 s on one H100.", "r²SCAN+rVV10 force constants by finite differences in our DFT code, 6 runs (72 to 77 atoms): 1,017 to 4,183 s each on 16 vCPUs (AMD EPYC, Intel Xeon).", "r²SCAN+rVV10 force constants by finite differences in our DFT code (5 atoms): 112 s on 8 vCPUs (AMD EPYC 9755)."]}